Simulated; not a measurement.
{"formula": "ScCuAs2", "space_group": "I4/mmm", "property": "relaxed structure and formation energy", "method": {"name": "r²SCAN", "program": "dft", "known_error": "On compounds other than oxides and halides in our tests, it missed measured formation enthalpies by 0.06 eV per atom and volumes by 1.6% on average. Its competing phases and elements may have used any of our builds. Put on one zero, their energies agreed within 0.13 meV per atom in nine of ten, but about one magnetic run in fifty ended in another state."}, "notes": ["A learned potential took the relaxation's first steps, and DFT finished it. No distortion of lower symmetry was looked for, except any that an order of spins or orbitals brings, so the crystal may be unstable against one.", "The hull is built from a list of measured and predicted phases of these elements, in the same method. Most of those were relaxed by a learned potential and then loosely by DFT, which in a few left the potential's cell as it was.", "In our tests the cohesive energies of 22 transition metals missed by 0.4 eV per atom on average, and a compound carries its elements' errors in proportion.", "The states at the Fermi level are averaged over about 0.1 eV.", "A label such as As1 counts that element's sites, in the structure's order.", "The formation energy is relative to hcp Sc (ferromagnetic in r²SCAN, unlike the real metal; the moments lower that metal by about 40 meV per Sc atom), fcc Cu and black As (not its usual form)."], "values": {"formation_energy_eV_per_atom": -0.762, "energy_above_hull_meV_per_atom": 38, "cohesive_energy_eV_per_atom": 4.18, "band_gap_eV": 0.0, "states_at_fermi_level_per_eV_per_atom": 0.19, "unenhanced_sommerfeld_coefficient_mJ_per_K2_per_mol_of_atoms": 0.44, "density_g_per_cm3": 6.33, "volume_Å3_per_atom": 16.95, "magnetic_order": "none", "dimensions_of_bonding": 3, "is_polar": false, "nearest_neighbours_Å": {"Cu–As": 2.49, "As–As": 2.65, "Sc–As": 2.81}, "neighbours": {"Sc": "8 As (4 at 2.81 and 4 at 2.94 Å) and 4 Cu at 3.17 Å", "Cu": "4 As at 2.49 Å, 4 Cu at 2.65 Å and 4 Sc at 3.17 Å [CuAs₄ tetrahedron, angles 98 to 116°]", "As1": "4 As at 2.65 Å and 4 Sc at 2.94 Å", "As2": "4 Cu at 2.49 Å and 4 Sc at 2.81 Å"}, "shortest_distances_of_other_pairs_Å": {"Sc–Sc": 3.75}, "lowest_mixture_of_other_formulas": [{"formula": "ScAs", "space_group": "Fm-3m", "share_of_atoms": 0.5, "formation_energy_eV_per_atom": -1.593, "structure_is_from": "the Materials Project"}, {"formula": "CuAs10", "space_group": "P-1", "share_of_atoms": 0.275, "formation_energy_eV_per_atom": -0.011, "structure_is_by_analogy": true}, {"formula": "Cu", "share_of_atoms": 0.225}], "energy_above_that_mixture_meV_per_atom": 38}, "structure": {"cell": {"a": 3.75, "c": 19.288}, "sites": [["Sc", "4e", 0, 0, 0.1175], ["Cu", "4d", 0, 0.5, 0.25], ["As", "4c", 0, 0.5, 0], ["As", "4e", 0, 0, 0.3347]], "relaxed_in": "r²SCAN", "before_relaxation": {"source": "a calculated one from the Alexandria database", "space_group": "I4/mmm", "cell": {"a": 3.79, "c": 19.226}, "sites": [["Sc", "4e", 0, 0, 0.1174], ["Cu", "4d", 0, 0.5, 0.25], ["As", "4c", 0, 0.5, 0], ["As", "4e", 0, 0, 0.336]]}}, "notes_on_the_results": {"notes": ["Through its 8 As, Sc shares faces with 5 Sc, edges with 4 Cu, and corners with 8 Sc and 8 Cu. Through its 4 As, Cu shares edges with 4 Sc and 4 Cu, and corners with 8 Sc and 4 Cu (Cu–As–Cu 98°).", "Another structure of this formula, one built by analogy with a form of LuCuAs₂, in space group P4/nmm, lies 25 meV per atom below the crystal. That structure has a formation energy of −0.787 eV per atom and 16.9 Å³ per atom, and is listed with 8 atoms in its primitive cell. On its own mesh of k-points, that structure's gap is zero in r²SCAN.", "No lower state came from starting with parallel spins.", "Its electrons could fill whole bands, but these overlap the next by at least 0.76 eV."]}, "run_times": {"relaxation_and_ground_state": ["The learned potential PET-MAD, first guess at the structure, which DFT may not use (8 atoms): 12 s on 4 vCPUs (AMD EPYC).", "r²SCAN single point, 5 runs (8 atoms): from 8 s (256 k-points, light settings) to 17 s (256 k-points, spin-polarised, light settings) on 4 vCPUs (Intel Xeon), summing to 68 s.", "r²SCAN relaxation (8 atoms, 288 k-points, 5 steps): 25 s on 4 vCPUs (Intel Xeon).", "r²SCAN single point with band energies (8 atoms, 324 k-points, bands at 157 k-points): 28 s on 4 vCPUs (Intel Xeon).", "Together these used 8.9 vCPU-minutes."]}}